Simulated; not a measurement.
{"formula": "Mn2GeSe4", "space_group": "Pnma", "property": "infrared spectrum", "method": {"name": "r²SCAN, from the harmonic vibrations at Γ and the Born charges, with those charges from Berry phases, and with the electronic permittivity in PBEsol+U (U = 3.9 eV on Mn)", "program": "dft", "known_error": "In our tests of r²SCAN on 200 measured infrared and Raman lines of 41 crystals, half of the frequencies were within 1.6% and nine in ten within 7%, soft ones worst, but no intensity was compared with a measurement; none of those tests was on a magnet."}, "notes": ["By symmetry, the optical modes are 11Ag + 7B1g + 11B2g + 7B3g, seen in Raman spectra alone; 13B1u + 9B2u + 13B3u, seen in infrared spectra alone; and 10Au, seen in neither.", "Only a few kinds of bond are examined in naming a mode's motion, so it may also stretch others.", "The lines are at their harmonic, transverse frequencies. Stability away from Γ wasn't calculated. Intensities are areas, averaged over directions and for a mole of the formula as it's written. A relative one has the largest as 100, and is null where symmetry forbids the line. Brackets give the direction of the field that is absorbed. Only the main shares of the kinetic energy are given.", "The remaining notes are on the crystal's structure and ground state.", "A non-collinear magnetic order, of which none was calculated, may be lower.", "r²SCAN can choose the wrong magnetic order, or give one to a crystal that really has none."], "caution": "Some of these results are doubtful; see the notes after them.", "values": {"infrared_active_lines": 35, "strongest_line_cm-1": 291, "its_intensity_km_per_mol": 175, "total_intensity_km_per_mol": 1689, "highest_polar_longitudinal_frequency_cm-1": 304, "lines": [{"frequency_cm-1": 39, "symmetry": "Au", "relative_intensity": null, "raman_active": false, "kinetic_energy": "Se 64%, Mn 25%", "motion": "shifts GeSe₄ groups"}, {"frequency_cm-1": 44, "symmetry": "B3u (∥ a)", "relative_intensity": 0, "raman_active": false, "kinetic_energy": "Se 59%, Mn 25%, Ge 16%", "motion": "shifts GeSe₄ groups"}, {"frequency_cm-1": 50, "symmetry": "B3g", "relative_intensity": null, "raman_active": true, "kinetic_energy": "Se 50%, Mn 39%"}, {"frequency_cm-1": 55, "symmetry": "B2u (∥ b)", "relative_intensity": 2, "raman_active": false, "kinetic_energy": "Se 51%, Mn 45%"}, {"frequency_cm-1": 57, "symmetry": "Au", "relative_intensity": null, "raman_active": false, "kinetic_energy": "Se 56%, Mn 43%"}, {"frequency_cm-1": 57, "symmetry": "Ag", "relative_intensity": null, "raman_active": true, "kinetic_energy": "Se 58%, Mn 33%"}, {"frequency_cm-1": 64, "symmetry": "Au", "relative_intensity": null, "raman_active": false, "kinetic_energy": "Se 45%, Mn 41%"}, {"frequency_cm-1": 70, "symmetry": "B1g", "relative_intensity": null, "raman_active": true, "kinetic_energy": "Se 65%, Ge 33%", "motion": "shifts GeSe₄ groups"}, {"frequency_cm-1": 70, "symmetry": "B2u (∥ b)", "relative_intensity": 0, "raman_active": false, "kinetic_energy": "Mn 56%, Se 44%"}, {"frequency_cm-1": 72, "symmetry": "B2g", "relative_intensity": null, "raman_active": true, "kinetic_energy": "Se 54%, Ge 36%", "motion": "shifts GeSe₄ groups"}, {"frequency_cm-1": 73, "symmetry": "B1u (∥ c)", "relative_intensity": 0, "raman_active": false, "kinetic_energy": "Se 53%, Mn 47%"}, {"frequency_cm-1": 74, "symmetry": "Ag", "relative_intensity": null, "raman_active": true, "kinetic_energy": "Se 58%, Ge 32%", "motion": "shifts GeSe₄ groups"}, {"frequency_cm-1": 76, "symmetry": "B1u (∥ c)", "relative_intensity": 0, "raman_active": false, "kinetic_energy": "Se 51%, Mn 32%, Ge 17%"}, {"frequency_cm-1": 77, "symmetry": "B2u (∥ b)", "relative_intensity": 16, "raman_active": false, "kinetic_energy": "Mn 58%, Se 34%"}, {"frequency_cm-1": 83, "symmetry": "B2g", "relative_intensity": null, "raman_active": true, "kinetic_energy": "Se 63%, Mn 20%, Ge 17%", "motion": "shifts GeSe₄ groups"}, {"frequency_cm-1": 85, "symmetry": "B3g", "relative_intensity": null, "raman_active": true, "kinetic_energy": "Se 72%, Ge 24%"}, {"frequency_cm-1": 87, "symmetry": "Au", "relative_intensity": null, "raman_active": false, "kinetic_energy": "Mn 54%, Se 34%"}, {"frequency_cm-1": 88, "symmetry": "B1u (∥ c)", "relative_intensity": 0, "raman_active": false, "kinetic_energy": "Se 46%, Mn 38%, Ge 17%"}, {"frequency_cm-1": 90, "symmetry": "B1g", "relative_intensity": null, "raman_active": true, "kinetic_energy": "Se 85%", "motion": "turns GeSe₄ groups"}, {"frequency_cm-1": 90, "symmetry": "B3u (∥ a)", "relative_intensity": 7, "raman_active": false, "kinetic_energy": "Mn 42%, Se 39%, Ge 19%"}, {"frequency_cm-1": 93, "symmetry": "B3u (∥ a)", "relative_intensity": 0, "raman_active": false, "kinetic_energy": "Mn 55%, Se 32%"}, {"frequency_cm-1": 94, "symmetry": "B1u (∥ c)", "relative_intensity": 0, "raman_active": false, "kinetic_energy": "Mn 54%, Se 31%"}, {"frequency_cm-1": 95, "symmetry": "B3g", "relative_intensity": null, "raman_active": true, "kinetic_energy": "Se 68%, Mn 27%", "motion": "turns GeSe₄ groups"}, {"frequency_cm-1": 99, "symmetry": "Ag", "relative_intensity": null, "raman_active": true, "kinetic_energy": "Se 65%, Mn 31%"}, {"frequency_cm-1": 102, "symmetry": "Ag", "relative_intensity": null, "raman_active": true, "kinetic_energy": "Se 60%, Mn 26%"}, {"frequency_cm-1": 104, "symmetry": "B2g", "relative_intensity": null, "raman_active": true, "kinetic_energy": "Se 80%"}, {"frequency_cm-1": 104, "symmetry": "B1g", "relative_intensity": null, "raman_active": true, "kinetic_energy": "Se 75%, Mn 22%"}, {"frequency_cm-1": 108, "symmetry": "Au", "relative_intensity": null, "raman_active": false, "kinetic_energy": "Se 84%", "motion": "turns GeSe₄ groups"}, {"frequency_cm-1": 108, "symmetry": "B2u (∥ b)", "relative_intensity": 1, "raman_active": false, "kinetic_energy": "Se 69%, Ge 17%", "motion": "bends GeSe₄ groups"}, {"frequency_cm-1": 110, "symmetry": "B3g", "relative_intensity": null, "raman_active": true, "kinetic_energy": "Se 94%", "motion": "bends GeSe₄ groups"}, {"frequency_cm-1": 114, "symmetry": "Ag", "relative_intensity": null, "raman_active": true, "kinetic_energy": "Se 74%, Mn 22%"}, {"frequency_cm-1": 116, "symmetry": "B2g", "relative_intensity": null, "raman_active": true, "kinetic_energy": "Se 88%", "motion": "bends GeSe₄ groups"}, {"frequency_cm-1": 120, "symmetry": "B3u (∥ a)", "relative_intensity": 3, "raman_active": false, "kinetic_energy": "Se 71%, Mn 23%"}, {"frequency_cm-1": 120, "symmetry": "B1g", "relative_intensity": null, "raman_active": true, "kinetic_energy": "Se 72%, Mn 27%"}, {"frequency_cm-1": 125, "symmetry": "B2g", "relative_intensity": null, "raman_active": true, "kinetic_energy": "Se 82%", "motion": "bends GeSe₄ groups"}, {"frequency_cm-1": 126, "symmetry": "B2u (∥ b)", "relative_intensity": 33, "raman_active": false, "kinetic_energy": "Mn 62%, Se 38%", "motion": "stretches Mn–Se"}, {"frequency_cm-1": 131, "symmetry": "B1g", "relative_intensity": null, "raman_active": true, "kinetic_energy": "Se 77%, Mn 23%", "motion": "stretches Mn–Se"}, {"frequency_cm-1": 134, "symmetry": "B1u (∥ c)", "relative_intensity": 19, "raman_active": false, "kinetic_energy": "Se 74%, Mn 21%", "motion": "bends GeSe₄ groups"}, {"frequency_cm-1": 135, "symmetry": "B3u (∥ a)", "relative_intensity": 66, "raman_active": false, "kinetic_energy": "Se 64%, Mn 32%", "motion": "bends GeSe₄ groups"}, {"frequency_cm-1": 135, "symmetry": "Au", "relative_intensity": null, "raman_active": false, "kinetic_energy": "Se 54%, Mn 44%", "motion": "stretches Mn–Se"}, {"frequency_cm-1": 145, "symmetry": "B1u (∥ c)", "relative_intensity": 67, "raman_active": false, "kinetic_energy": "Mn 60%, Se 39%", "motion": "stretches Mn–Se"}, {"frequency_cm-1": 146, "symmetry": "Ag", "relative_intensity": null, "raman_active": true, "kinetic_energy": "Se 85%", "motion": "bends GeSe₄ groups"}, {"frequency_cm-1": 147, "symmetry": "B3g", "relative_intensity": null, "raman_active": true, "kinetic_energy": "Se 84%", "motion": "stretches Mn–Se"}, {"frequency_cm-1": 147, "symmetry": "Au", "relative_intensity": null, "raman_active": false, "kinetic_energy": "Mn 64%, Se 36%", "motion": "stretches Mn–Se"}, {"frequency_cm-1": 150, "symmetry": "B3g", "relative_intensity": null, "raman_active": true, "kinetic_energy": "Se 90%", "motion": "bends GeSe₄ groups"}, {"frequency_cm-1": 150, "symmetry": "B2u (∥ b)", "relative_intensity": 80, "raman_active": false, "kinetic_energy": "Se 61%, Mn 39%", "motion": "stretches Mn–Se"}, {"frequency_cm-1": 151, "symmetry": "B3u (∥ a)", "relative_intensity": 8, "raman_active": false, "kinetic_energy": "Se 59%, Mn 39%", "motion": "stretches Mn–Se"}, {"frequency_cm-1": 151, "symmetry": "B1g", "relative_intensity": null, "raman_active": true, "kinetic_energy": "Se 84%", "motion": "bends GeSe₄ groups"}, {"frequency_cm-1": 154, "symmetry": "B2g", "relative_intensity": null, "raman_active": true, "kinetic_energy": "Mn 64%, Se 35%", "motion": "stretches Mn–Se"}, {"frequency_cm-1": 159, "symmetry": "B3u (∥ a)", "relative_intensity": 49, "raman_active": false, "kinetic_energy": "Mn 80%, Se 19%", "motion": "stretches Mn–Se"}, {"frequency_cm-1": 159, "symmetry": "B1u (∥ c)", "relative_intensity": 57, "raman_active": false, "kinetic_energy": "Se 54%, Mn 43%", "motion": "stretches Mn–Se"}, {"frequency_cm-1": 160, "symmetry": "Ag", "relative_intensity": null, "raman_active": true, "kinetic_energy": "Se 53%, Mn 43%", "motion": "stretches Mn–Se"}, {"frequency_cm-1": 161, "symmetry": "Au", "relative_intensity": null, "raman_active": false, "kinetic_energy": "Se 52%, Mn 47%", "motion": "stretches Mn–Se"}, {"frequency_cm-1": 162, "symmetry": "B2u (∥ b)", "relative_intensity": 6, "raman_active": false, "kinetic_energy": "Se 57%, Mn 43%", "motion": "stretches Mn–Se"}, {"frequency_cm-1": 170, "symmetry": "B3u (∥ a)", "relative_intensity": 49, "raman_active": false, "kinetic_energy": "Se 60%, Mn 40%", "motion": "stretches Mn–Se"}, {"frequency_cm-1": 172, "symmetry": "B1u (∥ c)", "relative_intensity": 19, "raman_active": false, "kinetic_energy": "Se 56%, Mn 39%", "motion": "stretches Mn–Se"}, {"frequency_cm-1": 172, "symmetry": "B2g", "relative_intensity": null, "raman_active": true, "kinetic_energy": "Se 73%, Mn 17%", "motion": "bends GeSe₄ groups"}, {"frequency_cm-1": 174, "symmetry": "Au", "relative_intensity": null, "raman_active": false, "kinetic_energy": "Mn 63%, Se 37%", "motion": "stretches Mn–Se"}, {"frequency_cm-1": 174, "symmetry": "B2u (∥ b)", "relative_intensity": 66, "raman_active": false, "kinetic_energy": "Mn 60%, Se 40%", "motion": "stretches Mn–Se"}, {"frequency_cm-1": 175, "symmetry": "B1u (∥ c)", "relative_intensity": 24, "raman_active": false, "kinetic_energy": "Mn 52%, Se 43%", "motion": "stretches Mn–Se"}, {"frequency_cm-1": 183, "symmetry": "B3u (∥ a)", "relative_intensity": 17, "raman_active": false, "kinetic_energy": "Mn 76%, Se 22%", "motion": "stretches Mn–Se"}, {"frequency_cm-1": 185, "symmetry": "Ag", "relative_intensity": null, "raman_active": true, "kinetic_energy": "Se 65%, Mn 24%", "motion": "bends GeSe₄ groups"}, {"frequency_cm-1": 188, "symmetry": "B2g", "relative_intensity": null, "raman_active": true, "kinetic_energy": "Se 54%, Mn 42%", "motion": "stretches Mn–Se"}, {"frequency_cm-1": 194, "symmetry": "B1u (∥ c)", "relative_intensity": 48, "raman_active": false, "kinetic_energy": "Mn 57%, Se 38%", "motion": "stretches Mn–Se"}, {"frequency_cm-1": 197, "symmetry": "B3u (∥ a)", "relative_intensity": 1, "raman_active": false, "kinetic_energy": "Se 55%, Mn 38%", "motion": "stretches Mn–Se"}, {"frequency_cm-1": 205, "symmetry": "Ag", "relative_intensity": null, "raman_active": true, "kinetic_energy": "Se 99%", "motion": "stretches Ge–Se symmetrically"}, {"frequency_cm-1": 208, "symmetry": "B2g", "relative_intensity": null, "raman_active": true, "kinetic_energy": "Se 89%", "motion": "stretches Ge–Se symmetrically"}, {"frequency_cm-1": 210, "symmetry": "B3u (∥ a)", "relative_intensity": 6, "raman_active": false, "kinetic_energy": "Se 81%, Mn 19%", "motion": "stretches Ge–Se symmetrically"}, {"frequency_cm-1": 214, "symmetry": "B1u (∥ c)", "relative_intensity": 37, "raman_active": false, "kinetic_energy": "Se 72%, Mn 28%", "motion": "stretches Ge–Se symmetrically"}, {"frequency_cm-1": 258, "symmetry": "B3g", "relative_intensity": null, "raman_active": true, "kinetic_energy": "Ge 58%, Se 42%", "motion": "stretches Ge–Se antisymmetrically"}, {"frequency_cm-1": 259, "symmetry": "B2u (∥ b)", "relative_intensity": 95, "raman_active": false, "kinetic_energy": "Ge 56%, Se 43%", "motion": "stretches Ge–Se antisymmetrically"}, {"frequency_cm-1": 259, "symmetry": "Ag", "relative_intensity": null, "raman_active": true, "kinetic_energy": "Ge 57%, Se 43%", "motion": "stretches Ge–Se antisymmetrically"}, {"frequency_cm-1": 261, "symmetry": "B2g", "relative_intensity": null, "raman_active": true, "kinetic_energy": "Ge 57%, Se 43%", "motion": "stretches Ge–Se antisymmetrically"}, {"frequency_cm-1": 264, "symmetry": "B1g", "relative_intensity": null, "raman_active": true, "kinetic_energy": "Ge 57%, Se 41%", "motion": "stretches Ge–Se antisymmetrically"}, {"frequency_cm-1": 268, "symmetry": "Au", "relative_intensity": null, "raman_active": false, "kinetic_energy": "Ge 56%, Se 39%", "motion": "stretches Ge–Se antisymmetrically"}, {"frequency_cm-1": 272, "symmetry": "B3u (∥ a)", "relative_intensity": 76, "raman_active": false, "kinetic_energy": "Ge 53%, Se 41%", "motion": "stretches Ge–Se antisymmetrically"}, {"frequency_cm-1": 284, "symmetry": "B1u (∥ c)", "relative_intensity": 11, "raman_active": false, "kinetic_energy": "Ge 52%, Se 42%", "motion": "stretches Ge–Se antisymmetrically"}, {"frequency_cm-1": 290, "symmetry": "Ag", "relative_intensity": null, "raman_active": true, "kinetic_energy": "Ge 59%, Se 41%", "motion": "stretches Ge–Se antisymmetrically"}, {"frequency_cm-1": 291, "symmetry": "B1u (∥ c)", "relative_intensity": 100, "raman_active": false, "kinetic_energy": "Ge 60%, Se 38%", "motion": "stretches Ge–Se antisymmetrically"}, {"frequency_cm-1": 292, "symmetry": "B2g", "relative_intensity": null, "raman_active": true, "kinetic_energy": "Ge 60%, Se 39%", "motion": "stretches Ge–Se antisymmetrically"}, {"frequency_cm-1": 296, "symmetry": "B3u (∥ a)", "relative_intensity": 0, "raman_active": false, "kinetic_energy": "Ge 63%, Se 34%", "motion": "stretches Ge–Se antisymmetrically"}]}, "structure": {"cell": {"a": 13.373, "b": 7.771, "c": 6.324}, "sites": [["Mn", "4a", 0, 0, 0], ["Mn", "4c", 0.2309, 0.25, 0.4962], ["Ge", "4c", 0.4119, 0.25, 0.9121], ["Se", "4c", 0.0732, 0.25, 0.7472], ["Se", "4c", 0.4074, 0.25, 0.2823], ["Se", "8d", 0.1686, 0.5128, 0.2458]], "relaxed_in": "r²SCAN", "starting_structure": "a measured one from the Crystallography Open Database"}, "ground_state": {"method": "r²SCAN", "program": "dft", "energy_above_hull_meV_per_atom": 6, "magnetic_order": "antiferromagnetic"}, "notes_on_the_results": {"notes": ["HSE06 gave no electronic permittivity. One of its runs stopped before its end. So PBEsol stood in for HSE06, with a U of 3.9 eV on Mn. In our tests PBEsol+U's value was 8 to 34% above HSE06's in seven magnets, and 81% in one with a narrow gap, so it doesn't compare well with another crystal's in HSE06.", "The second strongest line, at 259 cm⁻¹, is 95% as strong as the strongest, so a small error could make them change places.", "The Born charges, as means over directions and each element's atoms, are 2.66 for Mn, 2.62 for Ge and −1.98 for Se. A line's dipole needn't follow from the mean Born charges, since their principal values run from 1.70 to 3.13 for Mn, from 2.10 to 3.49 for Ge and from −2.75 to −1.28 for Se.", "The remaining notes are on the crystal's structure and ground state.", "Without a U, the gap in r²SCAN of a compound with moments on an open d shell can be several times too narrow."]}, "run_times": {"this_property": ["r²SCAN finite-difference Γ-point phonons with their ground state (28 atoms, 72 k-points, spin-polarised): 56 min on 16 vCPUs (AMD EPYC).", "r²SCAN single point with Berry-phase polarisation, 26 runs (28 atoms, 90 k-points, spin-polarised): 65 s to 2.6 min each on 16 vCPUs (AMD EPYC), summing to 52 min.", "HSE06 single point (28 atoms, 18 k-points, spin-polarised): 1.9 min on 16 vCPUs (AMD EPYC).", "HSE06 DFPT permittivity and Born charges with their ground state, unfinished (28 atoms, 18 k-points, spin-polarised): 10 h on 32 vCPUs (AMD EPYC).", "PBEsol+U single point (28 atoms, 18 k-points, spin-polarised): 19 s on 4 vCPUs (AMD EPYC).", "PBEsol+U single point (28 atoms, 72 k-points, spin-polarised): 27 s on 16 vCPUs (AMD EPYC).", "PBEsol+U single point with band energies, 3 runs (28 atoms, 72 k-points, spin-polarised): from 35 s (bands at 15 k-points) to 1.9 min (bands at 94 k-points) on 16 vCPUs (AMD EPYC), summing to 3.2 min.", "PBEsol+U DFPT permittivity and Born charges with their ground state (28 atoms, 72 k-points, 168-point k-mesh for the density and further k-points of its own for the field's response, spin-polarised): 9.2 min on 32 vCPUs (Intel Xeon).", "Together these used 355 vCPU-hours."]}}